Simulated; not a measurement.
{"film": "amorphous SiBCN with 8% H", "gas": "HBr", "bond": "Si–N", "reaction": "Si–N + HBr → Si–Br + H–N", "method": "Plane-wave PAW DFT in VASP 6.6.1, at Γ, in fixed periodic cells with one molecule and no spin. The learned potential PET-MAD, with D3(BJ), proposed paths from each bond's roomiest sides, chose the bonds that DFT repeats, and chose the optimiser's steps. r²SCAN+rVV10 converged every minimum and saddle on its own forces at 400 eV, and relaxed down both sides of each saddle. Vibrations, and the energies that an outcome or a doubt quotes, are also at those settings. The other energies are single points at those structures, at 600 eV and with harder PAW datasets for most non-metals, in r²SCAN+rVV10, r²SCAN, rev-vdW-DF2 and PBE0-D3(BJ), of which the last three may prefer other structures. The top and the products were also tried as a triplet and with opposed spins, in r²SCAN+rVV10.", "cells": "The film is modelled by 5 periodic cells, with no surface, which were chosen from 12 for a low energy and a wide gap. Each was built from chosen groups, with no dangling bond, by Wooten, Winer and Weaire's bond switching on our own rough springs, at a chosen 2.3 g/cm³, so its chemistry is assumed, and a deposited film has more defects. The learned potential PET-MAD-S 1.6 then relaxed each, with or without a brief anneal, and kept whichever of 20 or more local disturbances lowered it, and r²SCAN+rVV10 relaxed it to zero stress. Relaxing them broke a few bonds in four of the five, so their gaps and their easiest reactions may be those of defects. This record uses 3 of them, with their atoms relaxed again in VASP.", "atoms_in_a_cell": {"Si": 28, "B": 24, "N": 54, "C": 8, "H": 10}, "check_against_measurements": "These reactions missed our check against the literature, which is thin, and covers only H₂O and H₂ at Si–O, Ge–O, Si–Si and Si–N. With zero-point energies, r²SCAN+rVV10's lowest energies of reaction were 0.5 to 1.6 eV under four measured enthalpies, in silica, a sodium silicate and amorphous silicon, with one sign right. That mean error of 1.1 eV, or 530% of their size, misses both our first mark of 35% and the looser 0.3 eV that replaced it. Looking afterwards, we found each measured value between our lowest and typical ones, so these quickly made cells' most strained bonds are probably weaker than those that such measurements see. Only two of three measured orders were right, as H₂ came out harder to free from silicon than from its nitride. Two barriers met their mark of 25% on average, which says little: H₂'s release from silicon was 36% too high, and SiO₂'s typical barrier for H₂O matched a value that a model only extrapolates from the growth of cracks.", "known_errors": "In 14 such reactions of small molecules, all four functionals put the top too low against CCSD(T), by 0.16 to 0.23 eV on average (12 to 18%). So their agreement doesn't bound the error, and a rate may be 10³ to 10⁴ times too high at 25 °C, though tunnelling would raise the true one. Their energies of reaction were 0.03 to 0.05 eV off (4 to 8%). At 26 bonds in films, none of them a sulphide or selenide, our second DFT code agreed in r²SCAN+rVV10 to about 0.01 eV (1 to 2%). So did a 2×2×2 mesh, but for In₂O₃ and silicon's Si–Si, where it was 0.05 to 0.08 eV higher (3 to 13%). The search can miss the molecule's lowest pose near a bond, which leaves a barrier too low. The rest is by the learned potential. In a cell twice as wide, tops moved by 0.05 eV on average (3%) and products by 0.08 eV (13%), mostly down. The choice of random bonds leaves a typical value unsure by about 0.2 eV (11% of a top, and 27% of an energy of reaction), and a lowest value depends on these cells' few most strained bonds. In eight cases of silicon's compounds with no metal, a search with twice the effort moved no lowest or median top or energy of reaction by over 0.07 eV (7% of their mean size).", "definitions": "The molecule H–Y splits across one of the film's bonds M–X, to give M–Y and X–H. Here M is Si, X is N, and Y is the molecule's Br. Energies over the free gas include the strain of making room in a cell of fixed volume, which a surface would spare, and which can outweigh the bonds' own energies in a dense film or for a large molecule. The molecule reacts alone, inside the film. A second molecule, a surface, a charge or a radical can lower the barrier greatly. Other reactions, as where H goes to an atom that isn't bonded to M, weren't searched, and may be easier or end lower. These products too may lie lower once they have moved further apart. The top is the path's highest saddle, and the barrier counts from the lowest minimum found before it, which is usually the intact molecule near the bond or bound to M. Its way through the film to that minimum isn't included, and may be the slower step. The potential also proposed other forms of the molecule and of the products near the path's two ends, and the ways between those and the path weren't followed. The energy of reaction is that of the products' lowest form found. Where the film relaxed lower once the gas was taken away, energies count from that. Rates are for one bond, by harmonic transition-state theory, with no tunnelling or back reaction. Only the molecule, M, X and X's own H vibrate, none more softly than 60 cm⁻¹. A prefactor goes with the barrier as given, and so holds the zero-point term. The rate at 1 bar is the rate once there times the chance that a molecule is there, in equilibrium with an ideal gas, and free energies have each gas at 1 bar. The film needn't last at these temperatures.", "search": "The cells have 284 such bonds. The potential searched 24 at random, and 24 more whose tops or products were their cell's lowest in a quicker look at the rest. At the random ones it found products that didn't last at 11, other bonds reacting too or instead at 4, no path at 3, the molecule falling apart once it was put there at 2, the molecule splitting at another bond first at 2 and a saddle at 2. Those counts aren't DFT's.", "summary_eV": {"the lowest top over the free gas": {"note": "None is given, as at a bond that DFT didn't try or didn't finish the potential puts the path 6.5 eV or more under DFT's lowest. Of the 6 bonds studied, the molecule splits at another bond first at 5."}, "the barrier at the bond with the lowest top": {"note": "None is given, as at a bond that DFT didn't try or didn't finish the potential puts the path 6.5 eV or more under DFT's lowest. Of the 6 bonds studied, the molecule splits at another bond first at 5."}, "the lowest energy of reaction": {"r²SCAN+rVV10": -1.32, "r²SCAN": -0.93, "rev-vdW-DF2": -1.19, "PBE0-D3(BJ)": -1.54}, "a typical top over the free gas": {"note": "Of the 3 typical bonds studied, the molecule splits at another bond first at 2."}, "a typical barrier": {"note": "Of the 3 typical bonds studied, the molecule splits at another bond first at 2."}, "a typical energy of reaction": {"r²SCAN+rVV10": 3.67, "r²SCAN": 4.07, "rev-vdW-DF2": 3.35, "PBE0-D3(BJ)": 3.25, "note": "It's over 3 bonds. The potential found a path of this reaction's own at only 4 of 24 random bonds. M and X stay bonded at 2 of them."}}, "methods_agree_on": {"the sign of the lowest energy of reaction": true, "the sign of a typical energy of reaction": true, "the order of their energies of reaction": true}, "bonds": [{"cell": 1, "atoms_M_and_X": [14, 84], "chosen_for": "a low top", "outcome": "By DFT, the molecule splits at another bond first, so only these products are given, as DFT relaxed them from the potential's. M and X stay bonded in the products.", "over_the_free_gas_and_the_bare_film_eV": {"products": {"r²SCAN+rVV10": -0.64, "r²SCAN": -0.24, "rev-vdW-DF2": -0.74, "PBE0-D3(BJ)": -0.88}}, "r²SCAN+rVV10": {"zero-point_energies_to_add_eV": {"products": 0.16}, "bare_film": {"M's_neighbours_Å": "N 1.77, N 1.78, C 1.82, N 1.83", "X's_neighbours_Å": "Si 1.76, Si 1.78, Si 1.80", "angles_at_X_from_M_degrees": [107, 119], "distances_Å": {"M–X": 1.78}, "Bader_charges": {"M": 2.99, "X": -2.3}, "gap_at_Γ_eV": {"r²SCAN+rVV10": 2.67, "PBE0-D3(BJ)": 4.09}}, "products": {"distances_Å": {"M–X": 2.01, "M–Y": 2.39, "Y–H": 2.42, "X–H": 1.04}, "Bader_charges": {"M": 2.81, "X": -1.98, "Y": -0.68, "H": 0.44}, "Y's_neighbours_Å": "Si 2.39", "other_bonds_changed": {"made": {"B–N": 1}}, "gap_at_Γ_eV": {"r²SCAN+rVV10": 2.99, "PBE0-D3(BJ)": 4.52}}, "atoms_about_M_in_the_products_Å": "Si(M) 0.00 0.00 0.00; N -0.77 -0.10 -1.62; C 1.75 0.28 -0.57; N 0.14 1.95 0.37; N(X) 0.33 -1.84 0.74; Br(Y) -1.78 -0.01 1.59; B 1.23 1.94 -0.82; H(H) -0.56 -2.07 1.21; H -0.73 2.35 0.00; B 0.22 0.73 -2.39; B 2.72 0.14 0.63; Si 0.22 -2.95 -0.74; N 2.70 -0.78 1.79; Si 1.61 -2.07 2.13; N -1.33 -2.83 -1.43; H -1.60 2.93 2.12; N 0.92 -2.30 3.73; N 0.34 -4.53 0.04; N 2.28 -3.61 2.02; B 0.08 -4.74 1.37", "rates": {"25 °C": {"free_energy_of_reaction_eV": -0.04}, "400 °C": {"free_energy_of_reaction_eV": 0.55}, "900 °C": {"free_energy_of_reaction_eV": 1.3}}}}, {"cell": 1, "atoms_M_and_X": [14, 107], "chosen_for": "a low top and low products", "outcome": "By DFT, the molecule splits at another bond first, so only these products are given, as DFT relaxed them from the potential's.", "over_the_free_gas_and_the_bare_film_eV": {"products": {"r²SCAN+rVV10": -1.32, "r²SCAN": -0.93, "rev-vdW-DF2": -1.19, "PBE0-D3(BJ)": -1.54}}, "r²SCAN+rVV10": {"zero-point_energies_to_add_eV": {"products": 0.23}, "bare_film": {"M's_neighbours_Å": "N 1.77, N 1.78, C 1.82, N 1.83", "X's_neighbours_Å": "H 1.02, B 1.51, Si 1.77", "angles_at_X_from_M_degrees": [108, 146], "distances_Å": {"M–X": 1.77}, "Bader_charges": {"M": 2.99, "X": -1.93}, "gap_at_Γ_eV": {"r²SCAN+rVV10": 2.67, "PBE0-D3(BJ)": 4.09}}, "products": {"distances_Å": {"M–X": 3.15, "M–Y": 2.28, "Y–H": 2.5, "X–H": 1.02}, "Bader_charges": {"M": 2.85, "X": -1.67, "Y": -0.69, "H": 0.45}, "Y's_neighbours_Å": "Si 2.28", "other_bonds_changed": {"made": {"B–N(X)": 1}}, "gap_at_Γ_eV": {"r²SCAN+rVV10": 2.7, "PBE0-D3(BJ)": 4.13}}, "atoms_about_M_in_the_products_Å": "Si(M) 0.00 0.00 0.00; N 0.35 -1.54 0.74; N -0.77 0.15 -1.58; C 1.59 0.81 -0.37; Br(Y) -1.48 0.74 1.57; B 0.18 1.09 -2.30; Si 0.13 -2.62 -0.60; B 1.16 2.41 -0.72; B 2.59 0.60 0.82; B 2.20 0.18 -1.84; H(H) -0.84 2.74 0.21; Si -1.89 -1.06 -2.05; N(X) 0.10 3.14 0.32; N 0.27 2.52 -2.09; B 0.40 3.45 1.79; H 0.04 4.05 -0.16; N 2.40 3.31 -0.53; N 1.76 3.44 2.25; H -1.64 3.70 2.12; N -0.73 3.87 2.55", "rates": {"25 °C": {"free_energy_of_reaction_eV": -0.62}, "400 °C": {"free_energy_of_reaction_eV": 0.01}, "900 °C": {"free_energy_of_reaction_eV": 0.83}}}}, {"cell": 2, "atoms_M_and_X": [12, 110], "chosen_for": "a low top", "outcome": "By DFT, the molecule splits at another bond first, so only these products are given, as DFT relaxed them from the potential's. M and X stay bonded in the products.", "over_the_free_gas_and_the_bare_film_eV": {"products": {"r²SCAN+rVV10": -1.05, "r²SCAN": -0.69, "rev-vdW-DF2": -0.98, "PBE0-D3(BJ)": -1.21}}, "r²SCAN+rVV10": {"zero-point_energies_to_add_eV": {"products": 0.17}, "bare_film": {"M's_neighbours_Å": "N 1.73, N 1.76, N 1.79, N 1.84", "X's_neighbours_Å": "H 1.02, Si 1.76, Si 1.76", "angles_at_X_from_M_degrees": [123, 123], "distances_Å": {"M–X": 1.76}, "Bader_charges": {"M": 3.05, "X": -1.98}, "gap_at_Γ_eV": {"r²SCAN+rVV10": 2.74, "PBE0-D3(BJ)": 4.3}}, "products": {"distances_Å": {"M–X": 2.15, "M–Y": 2.4, "Y–H": 2.78, "X–H": 1.03}, "Bader_charges": {"M": 2.92, "X": -1.65, "Y": -0.68, "H": 0.45}, "Y's_neighbours_Å": "Si 2.40", "gap_at_Γ_eV": {"r²SCAN+rVV10": 2.75, "PBE0-D3(BJ)": 4.31}}, "atoms_about_M_in_the_products_Å": "Si(M) 0.00 0.00 0.00; N 0.05 -1.70 0.52; N -1.33 0.49 1.11; N 1.70 0.43 0.54; N(X) -0.81 -0.77 -1.83; Br(Y) -0.08 2.00 -1.32; H(H) -1.68 -0.21 -1.85; B -0.09 -1.56 1.96; H -0.27 -0.34 -2.60; B 1.18 -2.63 0.32; B -2.03 -0.35 2.15; Si -1.09 2.04 1.89; Si -1.17 -2.50 -2.20; N 0.04 -3.59 -1.67; N -2.62 -3.02 -1.44", "rates": {"25 °C": {"free_energy_of_reaction_eV": -0.46}, "400 °C": {"free_energy_of_reaction_eV": 0.09}, "900 °C": {"free_energy_of_reaction_eV": 0.8}}}}, {"cell": 2, "atoms_M_and_X": [21, 106], "chosen_for": "being typical", "outcome": "By DFT, the molecule splits at another bond first, so only these products are given, as DFT relaxed them from the potential's.", "over_the_free_gas_and_the_bare_film_eV": {"products": {"r²SCAN+rVV10": 3.42, "r²SCAN": 3.82, "rev-vdW-DF2": 3.09, "PBE0-D3(BJ)": 3.22}}, "r²SCAN+rVV10": {"zero-point_energies_to_add_eV": {"products": 0.2}, "bare_film": {"M's_neighbours_Å": "N 1.69, N 1.69, N 1.74, C 1.89", "X's_neighbours_Å": "H 1.03, Si 1.69, Si 1.69", "angles_at_X_from_M_degrees": [110, 123], "distances_Å": {"M–X": 1.69}, "Bader_charges": {"M": 3.06, "X": -2.05}, "gap_at_Γ_eV": {"r²SCAN+rVV10": 2.74, "PBE0-D3(BJ)": 4.3}}, "products": {"distances_Å": {"M–X": 3.26, "M–Y": 2.27, "Y–H": 3.14, "X–H": 1.02}, "Bader_charges": {"M": 2.94, "X": -1.66, "Y": -0.73, "H": 0.43}, "Y's_neighbours_Å": "Si 2.27, Si 2.41", "other_bonds_changed": {"made": {"Si–N(X)": 1, "Si–Br(Y)": 1}}, "gap_at_Γ_eV": {"r²SCAN+rVV10": 2.67, "PBE0-D3(BJ)": 4.22}}, "atoms_about_M_in_the_products_Å": "Si(M) 0.00 0.00 0.00; N 0.27 -0.05 1.63; N 1.23 -0.33 -1.09; C -1.65 -0.55 -0.62; H 2.14 -0.28 -0.64; Br(Y) -0.63 2.18 -0.06; B -0.84 0.80 2.37; Si -2.13 -1.19 1.04; B -1.24 -1.10 -2.09; Si 1.02 0.86 -2.48; N -0.58 -0.02 -2.87; B 1.09 -0.59 2.69; H(H) 2.45 1.78 -0.53; N(X) 2.08 2.05 -1.44; N -0.65 2.03 2.90; Si 0.75 3.47 -1.55; N 0.41 2.63 -3.01; H 2.86 2.50 -1.95; N 2.10 0.25 -3.76; N 3.60 1.64 1.83; N -0.54 4.71 -0.95; Si -0.17 4.98 0.76; N 1.99 4.59 -1.15", "rates": {"25 °C": {"free_energy_of_reaction_eV": 4.1}, "400 °C": {"free_energy_of_reaction_eV": 4.74}, "900 °C": {"free_energy_of_reaction_eV": 5.57}}}}, {"cell": 2, "atoms_M_and_X": [25, 69], "chosen_for": "being typical", "outcome": "By DFT, the molecule splits at another bond first, so only these products are given, as DFT relaxed them from the potential's. M and X stay bonded in the products.", "over_the_free_gas_and_the_bare_film_eV": {"products": {"r²SCAN+rVV10": 2.58, "r²SCAN": 2.98, "rev-vdW-DF2": 2.33, "PBE0-D3(BJ)": 2.13}}, "r²SCAN+rVV10": {"zero-point_energies_to_add_eV": {"products": 0.19}, "bare_film": {"M's_neighbours_Å": "N 1.66, N 1.80, N 1.82, C 1.86", "X's_neighbours_Å": "B 1.35, Si 1.66", "angles_at_X_from_M_degrees": [144], "distances_Å": {"M–X": 1.66}, "Bader_charges": {"M": 3.01, "X": -2.19}, "gap_at_Γ_eV": {"r²SCAN+rVV10": 2.74, "PBE0-D3(BJ)": 4.3}}, "products": {"distances_Å": {"M–X": 1.77, "M–Y": 2.81, "Y–H": 3.6, "X–H": 1.02}, "Bader_charges": {"M": 2.98, "X": -1.97, "Y": -0.59, "H": 0.44}, "Y's_neighbours_Å": "B 2.01", "other_bonds_changed": {"made": {"B–Br(Y)": 2}}, "gap_at_Γ_eV": {"r²SCAN+rVV10": 2.72, "PBE0-D3(BJ)": 4.22}}, "atoms_about_M_in_the_products_Å": "Si(M) 0.00 0.00 0.00; N(X) 0.83 -1.55 -0.13; N 1.46 0.73 0.74; N -1.61 -0.29 0.74; C -0.15 1.40 -1.25; H(H) 1.70 -1.56 0.39; B 0.58 2.63 -0.68; Br(Y) -0.26 -1.07 -2.59; B 0.58 -2.65 -1.05; B -2.96 -0.26 0.02; Si -1.61 -1.43 2.07; Si 1.22 2.11 1.75; Si 2.92 0.69 -0.24; Si 1.24 1.49 -2.55; B -2.25 -0.76 -2.51; N -0.60 -3.46 -1.01; H 2.36 -1.06 -2.64; H 1.31 -3.29 1.20; N 3.97 -0.64 0.35; C -2.08 0.83 -3.37; N 1.65 -3.46 -1.82; N 1.39 -3.52 2.18; N 2.11 -1.47 -3.55; B 4.06 -1.79 -0.56; N 0.91 1.09 -4.24; N 3.36 -3.01 -0.16; N -2.62 -2.10 -3.13; B 2.52 -4.03 -0.80; Si 1.59 -3.09 -3.49", "rates": {"25 °C": {"free_energy_of_reaction_eV": 3.27}, "400 °C": {"free_energy_of_reaction_eV": 3.93}, "900 °C": {"free_energy_of_reaction_eV": 4.79}}}}, {"cell": 3, "atoms_M_and_X": [1, 72], "chosen_for": "a low top", "no_result": "r²SCAN+rVV10 gave no result here. The products fell back."}, {"cell": 3, "atoms_M_and_X": [28, 77], "chosen_for": "being typical", "outcome": "The path has one saddle. M and X stay bonded in the products.", "over_the_free_gas_and_the_bare_film_eV": {"before the top": {"r²SCAN+rVV10": 6.64, "r²SCAN": 7.05, "rev-vdW-DF2": 6.18, "PBE0-D3(BJ)": 6.11}, "top": {"r²SCAN+rVV10": 6.82, "r²SCAN": 7.22, "rev-vdW-DF2": 6.38, "PBE0-D3(BJ)": 6.27}, "products": {"r²SCAN+rVV10": 4.99, "r²SCAN": 5.39, "rev-vdW-DF2": 4.63, "PBE0-D3(BJ)": 4.41}}, "barrier_eV": {"r²SCAN+rVV10": 0.17, "r²SCAN": 0.17, "rev-vdW-DF2": 0.2, "PBE0-D3(BJ)": 0.15}, "r²SCAN+rVV10": {"zero-point_energies_to_add_eV": {"before the top": 0.09, "top": 0.03, "products": 0.19}, "top's_imaginary_wavenumber_with_the_rest_of_the_film_held_per_cm": 513, "bare_film": {"M's_neighbours_Å": "N 1.67, N 1.81, N 1.85, C 1.87", "X's_neighbours_Å": "Si 1.67, Si 1.70, Si 1.76", "angles_at_X_from_M_degrees": [124, 140], "distances_Å": {"M–X": 1.67}, "Bader_charges": {"M": 2.98, "X": -2.33}, "gap_at_Γ_eV": {"r²SCAN+rVV10": 2.25, "PBE0-D3(BJ)": 3.82}}, "before the top": {"distances_Å": {"M–X": 1.65, "M–Y": 2.32, "Y–H": 1.47, "X–H": 2.58}, "Bader_charges": {"M": 2.94, "X": -2.31, "Y": -0.16, "H": 0.04}, "Y's_neighbours_Å": "H 1.47, Si 2.32, Si 2.61", "other_bonds_changed": {"made": {"Si–Br(Y)": 1, "B–N": 1}}, "gap_at_Γ_eV": {"r²SCAN+rVV10": 2.25, "PBE0-D3(BJ)": 3.88}}, "top": {"distances_Å": {"M–X": 1.67, "M–Y": 2.28, "Y–H": 1.59, "X–H": 1.76}, "Bader_charges": {"M": 2.93, "X": -2.22, "Y": -0.36, "H": 0.18}, "other_bonds_changed": {"made": {"Si–Br(Y)": 1, "B–N": 1}}, "gap_at_Γ_eV": {"r²SCAN+rVV10": 2.4, "PBE0-D3(BJ)": 3.98}}, "products": {"distances_Å": {"M–X": 1.74, "M–Y": 2.2, "Y–H": 2.82, "X–H": 1.05}, "Bader_charges": {"M": 2.94, "X": -2.06, "Y": -0.73, "H": 0.46}, "Y's_neighbours_Å": "Si 2.20, Si 2.55", "other_bonds_changed": {"made": {"Si–Br(Y)": 1, "B–N": 1}}, "gap_at_Γ_eV": {"r²SCAN+rVV10": 2.34, "PBE0-D3(BJ)": 3.9}}, "atoms_about_M_at_the_top_Å": "Si(M) 0.00 0.00 0.00; N(X) 1.10 -1.26 0.04; C -0.08 1.55 0.91; N 0.82 0.39 -1.68; H(H) -0.19 -1.62 -1.10; N -1.54 -0.92 1.03; Br(Y) -1.41 -0.74 -1.63; B 0.44 1.61 -2.28; Si -1.98 2.03 0.45; Si 2.72 -1.01 -0.77; B 1.23 -0.70 -2.68; Si 1.77 -2.34 1.20; N -2.80 1.51 -1.03; Si -2.61 -2.26 0.38; N 2.03 -1.34 2.59; B -2.09 1.90 -2.24; H 1.24 -2.98 -1.69; N 2.48 -1.36 -2.43; N -1.46 -3.54 -0.10; N 3.15 -2.41 0.17; N 1.10 -3.91 1.10; N 0.74 -3.83 -1.90; Si -0.96 -3.88 -1.76; N -3.69 -2.25 -0.99; N -1.84 -2.91 -2.98; H -4.16 0.14 -2.24; Si -3.44 -2.06 -2.65; N -3.74 -0.37 -3.01; Si -1.20 -1.79 -4.33; B -2.87 0.38 -3.90", "rates": {"25 °C": {"log10_prefactor_per_s": 13.8, "log10_rate_once_there_per_s": 10.9, "log10_rate_at_1_bar_per_s": -111.1, "its_range_over_the_methods": [-117.9, -101.8], "free_energy_of_reaction_eV": 5.66}, "400 °C": {"log10_prefactor_per_s": 13.3, "log10_rate_once_there_per_s": 12.0, "log10_rate_at_1_bar_per_s": -46.8, "its_range_over_the_methods": [-49.7, -42.6], "free_energy_of_reaction_eV": 6.32}, "900 °C": {"log10_prefactor_per_s": 13.2, "log10_rate_once_there_per_s": 12.5, "log10_rate_at_1_bar_per_s": -24.8, "its_range_over_the_methods": [-26.5, -22.4], "free_energy_of_reaction_eV": 7.17}}}}], "run_times": ["r²SCAN+rVV10 relaxation of the film alone, in VASP, 3 runs (124 atoms): 231 to 258 s each on 16 vCPUs (AMD EPYC, Intel Xeon).", "a search for the reaction's paths with the learned potential PET-MAD and D3(BJ), 3 runs (126 atoms): 7,818 to 13,044 s each on 8 vCPUs (AMD EPYC).", "r²SCAN+rVV10 search for the saddle and its two sides, in VASP, with the learned potential PET-MAD choosing the steps, 7 runs (126 atoms): 539 to 5,757 s each on 16 vCPUs (AMD EPYC, Intel Xeon).", "r²SCAN+rVV10 relaxation of the products, in VASP, with the learned potential PET-MAD choosing the steps, 7 runs (126 atoms): 192 to 396 s each on 16 vCPUs (AMD EPYC, Intel Xeon).", "single points in r²SCAN+rVV10, then rev-vdW-DF2, then r²SCAN, then PBE0-D3(BJ), in VASP, 12 runs (2 to 126 atoms): 338 to 2,734 s each on 16 vCPUs (AMD EPYC, Intel Xeon).", "r²SCAN+rVV10 vibrations of the reacting atoms, by finite differences, in VASP, 14 runs (124 to 126 atoms): 657 to 1,918 s each on 16 vCPUs (AMD EPYC, Intel Xeon).", "r²SCAN+rVV10 single points with no spin, opposed spins and as a triplet, in VASP, 7 runs (126 atoms): 392 to 1,419 s each on 16 vCPUs (AMD EPYC, Intel Xeon).", "r²SCAN+rVV10 relaxation of the film once the gas is taken out, in VASP, with the learned potential PET-MAD choosing the steps, 6 runs (124 atoms): 171 to 503 s each on 16 vCPUs (AMD EPYC, Intel Xeon).", "r²SCAN+rVV10 relaxation and vibrations of the free gas, in VASP (2 atoms): 370 s on 16 vCPUs (AMD EPYC)."]}